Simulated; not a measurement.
{"formula": "SrAl2O4", "space_group": "Pnma", "property": "orbital make-up of the electronic states", "method": {"name": "r²SCAN, with Löwdin's projections of the states", "program": "our DFT code", "known_error": "In our tests on 61 crystals, our DFT code and VASP agreed within 0.05 eV on a centre and 1 point on a share nine times in ten, but another choice of orbitals often changes a share by 10 to 60% of itself, and typically moves a centre by 0.1 eV, or by 0.3 for an early metal's d and 0.7 for a metal's p."}, "notes": ["Our DFT code projects the states on free atoms' orbitals, made orthogonal by Löwdin's method, and our own script averages over energy, so counts and shares are approximate.", "A shell's centre is the mean energy of the middle 80% of its filled states, over all its element's atoms, and its marks are the means around their 10% and 90% points. Its count includes its share of the bonds, so a formally empty shell has one too.", "What a shell has below the lowest energy that is counted, as in the 2s bands of N, O and F, is left out, so its count can be short.", "Energies are from the valence-band top, and states are counted down to −12 eV. A shell may have gaps between its marks, so its centre is a mean and needn't be a level. Weight in a distant band can pull a mark far out, and the centre too.", "The shares of the highest filled and the lowest empty state are means over any states that are degenerate with them. Those within 0.3 eV can differ, since a flatter band nearby can outweigh that state.", "The rest of the states lies in shells that aren't named, such as most elements' outer s, or in no orbital, as between the atoms. Most metals' empty p shells aren't projected on, so their neighbours' counts and shares take in part of that weight.", "The empty d shell of Sr is projected on for the shares, and not for the counts.", "The d shell of Sr is wide enough to take in part of the neighbours' states, so its weight in the filled states can be too high.", "The remaining notes are on the crystal's structure and ground state.", "The gap in r²SCAN is typically 20 to 30% too narrow, by our tests."], "caution": "The crystal's structure or ground state is in some doubt; see the notes after the results.", "structure": {"cell": {"a": 9.231, "b": 2.906, "c": 10.6}, "sites": [["Sr", "4c", 0.243, 0.25, 0.1575], ["Al", "4c", 0.0635, 0.25, 0.3936], ["Al", "4c", 0.0783, 0.25, 0.8989], ["O", "4c", 0.0692, 0.25, 0.5726], ["O", "4c", 0.2989, 0.25, 0.8569], ["O", "4c", 0.3902, 0.25, 0.5147], ["O", "4c", 0.4743, 0.25, 0.2863]], "relaxed_in": "r²SCAN", "starting_structure": "a guess, made by putting other elements into a known structure and scaling its cell"}, "values": {"filled_shells": {"Al 3p": {"electrons_per_atom": 0.7, "centre_eV": -3.39, "lower_mark_eV": -4.8, "upper_mark_eV": -1.7}, "O 2p": {"electrons_per_atom": 5.2, "centre_eV": -2.26, "lower_mark_eV": -4.9, "upper_mark_eV": -0.7}}, "shares_within_0.3_eV_of_the_valence_band_top_percent": {"O 2p": 95, "Sr 4d": 2, "Al 3p": 1, "the rest": 3}, "shares_within_0.3_eV_of_the_conduction_band_bottom_percent": {"Sr 4d": 84, "O 2p": 5, "Al 3p": 2, "the rest": 10}, "shares_of_the_highest_filled_state_percent": {"O 2p": 96, "Sr 4d": 1, "the rest": 3}, "shares_of_the_lowest_empty_state_percent": {"Sr 4d": 84, "O 2p": 4, "Al 3p": 2, "the rest": 10}}, "ground_state": {"method": "r²SCAN", "program": "our DFT code", "energy_above_hull_meV_per_atom": 162, "magnetic_order": "none"}, "notes_on_the_results": {"notes": ["The remaining notes are on the crystal's structure and ground state.", "The crystal lies 162 meV per atom above another structure of this formula, a measured one (COD 2002284) in space group P2_1."]}, "run_times": {"this_property": ["Our DFT code, r²SCAN single point with density of states, 2 runs (28 atoms, 81 k-points, 684-point k-mesh for the density of states): 59 to 67 s each on 16 vCPUs (Intel Xeon).", "Of these, the runs added for the analysis of the shells (methods run: r²SCAN) used 18 vCPU-minutes.", "Of these, the runs added for the analysis of the band edges (methods run: r²SCAN) used 16 vCPU-minutes.", "A calculation may also rest on runs that weren't added for it."]}}